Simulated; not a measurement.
{"formula": "TiZn3", "space_group": "Pm-3m", "property": "electron–phonon coupling and superconductivity", "method": {"name": "An attempt at harmonic phonons and their coupling to the electrons by linear response in r²SCAN, without spin–orbit coupling, and then at the isotropic Eliashberg equations, with an assumed μ* of 0.13, the conventional value (arXiv:cond-mat/9604124), which we take at the phonons' root mean square energy", "program": "dft", "known_error": "In our tests on 39 superconductors it gave 0.3 to 5.5 times the measured transition temperature, and typically 1.3 times, on 20 its λ was typically 1.5 times the value inferred from experiment, and a few metals that hardly superconduct, or don't, got transitions of up to 12 K."}, "notes": ["The DFT code relaxed the crystal again in r²SCAN, where its volume is the same. Linear response gave its harmonic phonons and their coupling to the electrons, on a mesh that stands for a supercell 12 Å wide. The electrons' smearing of 0.4 eV, with which the phonons were calculated, can hide a weak charge-density wave. For the sums over the Fermi surface, the phonons and their coupling were interpolated onto a much denser mesh.", "Spin fluctuations are left out, and if they are strong here they would lower the transition, or remove it."], "caution": "Some of these results are doubtful; see the notes after them.", "values": {"electron_phonon_coupling_lambda": null, "superconducting_temperature_K": null}, "structure": {"cell": {"a": 3.878}, "sites": [["Ti", "1a", 0, 0, 0], ["Zn", "3c", 0, 0.5, 0.5]], "relaxed_in": "r²SCAN", "starting_structure": "a measured one from the Crystallography Open Database"}, "ground_state": {"method": "r²SCAN", "program": "dft", "energy_above_hull_meV_per_atom": 1, "magnetic_order": "antiferromagnetic"}, "notes_on_the_results": {"notes": ["No value is given. The ground state has moments, which a run in PBEsol didn't keep, and this calculation is of the crystal without them.", "The run's numbers follow all the same. They may be far off.", "Coupling: λ = 0.36, with 0.76 states per eV per atom at r²SCAN's Fermi level. The density of states is averaged over much less than 0.1 eV, and a mean over that range differs from it. The phonons that couple have a logarithmic mean of 17.3 meV and a root mean square of 20.8 meV, so λ⟨ω²⟩ = 157 meV². That product goes inversely as the mass of the atoms that move, so it weighs light atoms most, and compares the strength of scattering only between crystals of like masses. The highest phonon is 33.6 meV.", "Phonons under 17.4 meV give half of λ. By wavevector, the 44% of the zone that couples most strongly gives half. The three lowest of the 12 branches give 35%. By the atoms that move, Ti gives 0.10 and Zn gives 0.26.", "Transition: the isotropic Eliashberg equations give 0.13 K with an assumed repulsion of μ* = 0.13 at the phonons' root mean square energy, 0.40 K with 0.10 and none down to 0.1 K with 0.16. McMillan's formula gives 0.16 K, and Allen and Dynes's 0.16 K.", "The anisotropic equations, which let the gap vary over the Fermi surface as it can in a clean crystal, and follow the density of states away from the Fermi level, give 0.20 K. At a quarter of that temperature, the middle 90% of the states at the Fermi level have gaps of 0.020 to 0.037 meV, a spread of 62% of their mean. With a transition under 1 K, that spread is unsure, and isn't among the values.", "The coupling makes the electrons 1 + λ = 1.36 times as heavy, and with that their heat capacity over the temperature is γ = 9.80 mJ/(mol K²) per formula unit. The bands alone give a plasma energy of E = 5.1 eV and a Fermi speed of v = 0.43 × 10⁶ m/s, in the mean over directions. Without defects, the London penetration depth is then ħc√(1 + λ)/E = 45 nm. Mitrović's fit gives a superconducting gap of Δ = 0.0201 meV for the isotropic transition, and so a coherence length of ħv/(πΔ(1 + λ)) = 3320 nm.", "With an eighth of the points on the mesh for the Fermi surface, λ comes out 1% higher, and the transition within 0.1 K. The full mesh's density of states is within 3% of the converged one. The phonons' own mesh wasn't refined. The phonons were calculated directly at none of the wavevectors that would double the primitive cell, so an instability there could be missed.", "The remaining notes are on the crystal's structure and ground state.", "Only some starts reach its moments, and DFT often gives such a metal moments that the real one lacks, so this one's may not be real."]}, "run_times": {"this_property": ["r²SCAN single point (4 atoms, 256 k-points): 2 s on 4 vCPUs (AMD EPYC 9R45).", "r²SCAN relaxation, 2 runs (4 atoms, 2 steps): 5 s (686 k-points) and 10 s (3,456 k-points) on 4 vCPUs (Intel Xeon).", "r²SCAN DFPT electron–phonon coupling with its ground state, Boltzmann resistivity and Eliashberg equations (4 atoms, 9×9×9 k-mesh, 3×3×3 q-mesh, 26×26×26 fine k- and q-mesh): 8.1 min on 16 vCPUs (AMD EPYC).", "Together these used 2.2 vCPU-hours."]}}